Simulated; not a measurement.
{"layers_of": "SiH", "formula": "SiH", "series": "Only the coverage changes.", "face": "Mo(321)", "about": "Part of a network of reactions for the thermal atomic layer deposition of Mo on itself. The slab was cut from the crystal at rev-vdW-DF2's lattice (a = 3.149 Å), and is 8.2 Å thick, with its lowest 45% of atoms held. It has narrow (110) terraces, between close-packed steps. In rev-vdW-DF2's tests of this slab with Cl, CO and an adatom, a finer k-mesh than the energies' moved an energy of adsorption by up to 0.02 eV (0.9%), a wider cell (where the site was the same) by 0.010 eV (0.5%), and more held layers by 0.007 eV (0.4%), where the percentages are of those energies' mean size.", "method": "Plane-wave PAW DFT in our DFT code. rev-vdW-DF2 made the structures and vibrations, from starts that learned potentials proposed, and r²SCAN+rVV10, optB88-vdW and RPBE are single points on those structures. optB88-vdW is close kin to rev-vdW-DF2, so their agreement shows little. RPBE has no dispersion, so it binds large fragments too weakly, to the slab and to each other. A star marks what is adsorbed. Energies are electronic, with no zero-point energy unless they say so. PET-MAD ran with D3 dispersion. The slab is Mo66, with its lowest 30 atoms held, in a cell of 1.11 nm² by 25 Å, with a dipole correction. Its k-mesh is 2×2 shifted for structures and 3×3 for energies, which are extrapolated from a Gaussian smearing of 0.2 eV. Each energy had a search for lower electronic states. rev-vdW-DF2's also tested for a magnet, and the other methods have spin only where it found one. Each layer is the lowest that was found with every copy whole and touching the slab, and with no atom of the slab over about 1.8 Å from its site. It has to repeat with the cell, so an order that doesn't fit is missed. Copies may not come within bonding distance, of about 1.25 single bonds, except by metal, Si or B atoms, or as bare P. Nothing here tests a layer against breaking up, or against a compound of the film.", "known_errors": ["Against 9 binding energies of H, O and small molecules on Ru, Rh and Ir, derived from measurements, the mean absolute error was 0.33 eV (29% of the mean size) in rev-vdW-DF2, 0.49 (43%) in r²SCAN+rVV10, 0.33 (29%) in optB88-vdW and 0.29 (25%) in RPBE. In rev-vdW-DF2, all of them were too strong. RPBE's error is mostly that of NH₃ and two alkanes, which it binds too weakly or not at all. In rev-vdW-DF2, 7 differences between them of over 0.2 eV (0.61 on average) were 25% off, and 100% had the right sign. So rev-vdW-DF2 missed our pass mark (0.2 eV and 25%, with differences under 50% off and 85% right in sign). Trends between faces are barely tested. No measured case had a halogen, a precursor or a large ligand, or was on Mo or a compound.", "Against the 7 densest layers seen in vacuum on Ru and Rh, the mean absolute error was 0.10 of a layer (17% of the mean size) in rev-vdW-DF2, 0.14 (23%) in r²SCAN+rVV10, 0.10 (17%) in optB88-vdW and 0.08 (14%) in RPBE. Ours end where one more molecule binds by under 30 kT, partly at assumed temperatures, and Cl's and Br's were 56% and 31% too dense in rev-vdW-DF2, though slow sticking may limit the measured ones. Against 2 measured falls of binding with coverage on Ru, the mean absolute error was 0.18 eV (41% of the mean size) in rev-vdW-DF2, 0.15 (34%) in r²SCAN+rVV10, 0.18 (40%) in optB88-vdW and 0.07 (16%) in RPBE. So rev-vdW-DF2 met our pass mark (20% in the layers, and 0.2 eV and 50% in the falls). No measured case was of a large ligand, or on Mo or a compound.", "For 42 random fragments and faces, a search twice as long from another seed differed by 0.010 eV a copy on average over 216 counts (4% of their mean change with coverage), and 0.24 at worst, where no atom of the slab had moved by over 0.8 Å. Where one had, it was 0.037 eV a copy on average over 69 counts (11% of their mean change with coverage), and 0.23 at worst.", "In 54 random cases with no spin in the narrower cells, VASP's r²SCAN+rVV10 gave the changes in a copy's mean energy with coverage within 0.011 eV of this program's on average (2.4% of their mean size), and 0.05 eV at worst."], "search": "At each count the learned potential PET-MAD began 64 to 96 relaxations, of ordered and random arrangements and of changes to the lowest. Another learned potential also ranked the lowest, with short anneals. DFT relaxed up to 4 of each count, and a lower one may exist.", "reaction": "SiH4(g) → SiH* + 1.5 H2(g)", "how_to_read": "A further copy's energy is the mean for those added since the row before. Structures have z from the clean slab's highest atom. Distances between copies leave out H. Only the last listed copy vibrates, with everything else still, and it needn't be a typical one.", "clean_face_in_rev-vdW-DF2": {"sides_Å": [[9.96, 0.0], [-1.99, 11.18]], "repeats_of_its_smallest_cell": 6, "work_function_eV": 4.45, "highest_atoms_Å": "Mo 5.02 -0.02 -2.32; Mo 5.02 9.29 -2.31; Mo 3.02 1.84 -2.32; Mo 7.01 7.43 -2.32; Mo -0.96 5.56 -2.31; Mo 1.03 3.70 -2.32; Mo 6.00 2.38 -1.45; Mo 7.99 0.52 -1.45; Mo 4.01 4.24 -1.45; Mo 7.99 9.83 -1.45; Mo 0.03 7.97 -1.45; Mo 2.02 6.10 -1.45; Mo 0.97 10.40 -0.74; Mo 2.96 8.54 -0.74; Mo 0.97 1.08 -0.74; Mo 4.95 6.67 -0.74; Mo 6.94 4.81 -0.74; Mo 8.93 2.95 -0.74; Mo 3.97 10.88 0.00; Mo 5.96 9.02 0.00; Mo 3.96 1.57 0.00; Mo 7.95 7.16 0.00; Mo -0.02 5.30 0.00; Mo 1.97 3.43 0.00"}, "layers": [{"copies": 1, "per_nm²": 0.9, "each_further_copy_eV": {"rev-vdW-DF2": -1.89, "r²SCAN+rVV10": -2.05, "optB88-vdW": -1.69, "RPBE": -1.49, "range": "0.56 eV, 31% of their mean size (0.36 eV without RPBE)", "signs": "agree"}, "in_rev-vdW-DF2": {"copies_by_their_bonds": {"H to 1 Mo; Si to 5 Mo": 1}, "bonds_to_the_slab_Å": {"H–Mo": "1.92", "Si–Mo": "2.52 to 3.09"}, "mean_bader_charge_e": -0.51, "work_function_eV": 4.49, "largest_move_of_a_slab_atom_Å": 0.1, "the_last_copy's_wavenumbers_cm-1": "161 261 280 320 942 1310", "structure_Å": "Si 7.01 1.92 0.69; H 8.49 2.56 1.16"}}, {"copies": 4, "per_nm²": 3.6, "each_further_copy_eV": {"rev-vdW-DF2": -1.78, "r²SCAN+rVV10": -1.93, "optB88-vdW": -1.61, "RPBE": -1.45, "range": "0.48 eV, 28% of their mean size (0.32 eV without RPBE)", "signs": "agree"}, "mean_of_all_copies_eV": {"rev-vdW-DF2": -1.81, "r²SCAN+rVV10": -1.96, "optB88-vdW": -1.63, "RPBE": -1.46}, "in_rev-vdW-DF2": {"copies_by_their_bonds": {"Si to 6 Mo": 2, "Si to 5 Mo": 2}, "bonds_to_the_slab_Å": {"Si–Mo": "2.51 to 3.19"}, "to_the_nearest_other_copy_Å": "2.44 to 4.96", "contacts_of_bonding_length_between_copies": {"Si–Si": 1}, "mean_bader_charge_e": -0.36, "work_function_eV": 4.66, "largest_move_of_a_slab_atom_Å": 0.16, "the_last_copy_is_bonded": "Si to 6 Mo", "the_last_copy's_wavenumbers_cm-1": "150 194 296 393 443 2053", "structure_Å": "Si 3.08 5.75 0.72; H 3.11 5.90 2.22; Si 8.49 0.70 0.91; H 9.05 0.39 2.27; Si 6.70 2.37 0.91; H 6.30 3.06 2.20; Si -0.86 9.49 0.71; H -0.87 9.57 2.22"}}, {"copies": 6, "per_nm²": 5.4, "each_further_copy_eV": {"rev-vdW-DF2": -1.49, "r²SCAN+rVV10": -1.59, "optB88-vdW": -1.33, "RPBE": -1.13, "range": "0.46 eV, 33% of their mean size (0.26 eV without RPBE)", "signs": "agree"}, "mean_of_all_copies_eV": {"rev-vdW-DF2": -1.7, "r²SCAN+rVV10": -1.84, "optB88-vdW": -1.53, "RPBE": -1.35}, "in_rev-vdW-DF2": {"copies_by_their_bonds": {"Si to 5 Mo": 5, "Si to 4 Mo": 1}, "bonds_to_the_slab_Å": {"Si–Mo": "2.46 to 3.16"}, "to_the_nearest_other_copy_Å": "2.44 to 3.22", "contacts_of_bonding_length_between_copies": {"Si–Si": 2}, "mean_bader_charge_e": -0.31, "work_function_eV": 4.76, "largest_move_of_a_slab_atom_Å": 0.21, "the_last_copy_is_bonded": "Si to 5 Mo", "the_last_copy's_wavenumbers_cm-1": "199 243 264 496 555 2047", "structure_Å": "Si 6.68 2.41 0.84; H 7.25 2.23 2.22; Si 2.44 6.34 0.95; H 2.96 6.09 2.34; Si 9.17 0.11 0.74; H 9.08 0.17 2.24; Si 2.24 0.95 1.45; H 1.81 0.66 2.86; Si 0.68 8.03 0.93; H 0.23 8.59 2.25; Si 4.88 4.11 0.92; H 4.70 4.60 2.33"}}, {"copies": 8, "per_nm²": 7.2, "each_further_copy_eV": {"rev-vdW-DF2": -1.35, "r²SCAN+rVV10": -1.47, "optB88-vdW": -1.16, "RPBE": -0.94, "range": "0.53 eV, 43% of their mean size (0.31 eV without RPBE)", "signs": "agree"}, "mean_of_all_copies_eV": {"rev-vdW-DF2": -1.61, "r²SCAN+rVV10": -1.75, "optB88-vdW": -1.44, "RPBE": -1.25}, "in_rev-vdW-DF2": {"copies_by_their_bonds": {"Si to 4 Mo": 4, "Si to 5 Mo": 2, "Si to 6 Mo": 2}, "bonds_to_the_slab_Å": {"Si–Mo": "2.44 to 3.12"}, "to_the_nearest_other_copy_Å": "2.51 to 3.21", "contacts_of_bonding_length_between_copies": {"Si–Si": 4}, "mean_bader_charge_e": -0.27, "work_function_eV": 4.78, "largest_move_of_a_slab_atom_Å": 0.24, "the_last_copy_is_bonded": "Si to 4 Mo", "the_last_copy's_wavenumbers_cm-1": "154 258 336 503 551 2080", "structure_Å": "Si 7.19 1.68 0.82; H 7.16 1.93 2.30; Si 0.61 8.12 0.99; H 0.97 8.14 2.46; Si 0.24 3.06 1.57; H -0.04 2.61 2.97; Si 4.22 8.40 1.49; H 3.84 8.14 2.92; Si -1.24 9.81 0.90; H -1.60 10.46 2.21; Si 5.04 4.08 0.75; H 5.00 3.96 2.25; Si 2.86 5.95 0.79; H 2.87 5.96 2.29; Si -1.79 4.67 1.48; H -2.28 4.40 2.87"}}, {"copies": 10, "per_nm²": 9.0, "each_further_copy_eV": {"rev-vdW-DF2": -1.21, "r²SCAN+rVV10": -1.29, "optB88-vdW": -1.03, "RPBE": -0.82, "range": "0.47 eV, 43% of their mean size (0.26 eV without RPBE)", "signs": "agree"}, "mean_of_all_copies_eV": {"rev-vdW-DF2": -1.53, "r²SCAN+rVV10": -1.65, "optB88-vdW": -1.36, "RPBE": -1.16}, "in_rev-vdW-DF2": {"copies_by_their_bonds": {"Si to 5 Mo": 5, "Si to 4 Mo": 4, "Si to 3 Mo": 1}, "bonds_to_the_slab_Å": {"Si–Mo": "2.42 to 3.06"}, "to_the_nearest_other_copy_Å": "2.52 to 3.30", "contacts_of_bonding_length_between_copies": {"Si–Si": 6}, "mean_bader_charge_e": -0.23, "work_function_eV": 4.74, "largest_move_of_a_slab_atom_Å": 0.25, "the_last_copy_is_bonded": "Si to 4 Mo", "the_last_copy's_wavenumbers_cm-1": "130 243 336 495 556 2079", "structure_Å": "Si 7.08 1.89 0.77; H 7.09 2.11 2.26; Si 0.63 8.09 0.96; H 0.91 8.11 2.44; Si 2.32 1.15 1.56; H 1.99 0.78 2.98; Si 6.18 6.96 1.68; H 5.80 6.45 3.04; Si 0.22 2.90 1.54; H -0.17 2.55 2.95; Si 4.11 8.60 1.58; H 3.64 8.34 2.98; Si -1.26 9.76 0.90; H -1.60 10.19 2.30; Si 4.73 4.20 0.85; H 5.04 4.14 2.32; Si 2.78 5.93 0.92; H 2.73 6.25 2.39; Si -1.80 4.94 1.56; H -2.17 4.48 2.94"}}, {"copies": 12, "per_nm²": 10.8, "each_further_copy_eV": {"rev-vdW-DF2": -1.34, "r²SCAN+rVV10": -1.38, "optB88-vdW": -1.12, "RPBE": -0.93, "range": "0.45 eV, 38% of their mean size (0.26 eV without RPBE)", "signs": "agree"}, "mean_of_all_copies_eV": {"rev-vdW-DF2": -1.5, "r²SCAN+rVV10": -1.61, "optB88-vdW": -1.32, "RPBE": -1.12}, "in_rev-vdW-DF2": {"copies_by_their_bonds": {"Si to 5 Mo": 6, "Si to 3 Mo": 6}, "bonds_to_the_slab_Å": {"Si–Mo": "2.48 to 2.83"}, "to_the_nearest_other_copy_Å": "2.72 to 2.73", "contacts_of_bonding_length_between_copies": {"Si–Si": 12}, "mean_bader_charge_e": -0.19, "work_function_eV": 4.72, "largest_move_of_a_slab_atom_Å": 0.23, "the_last_copy_is_bonded": "Si to 3 Mo", "the_last_copy's_wavenumbers_cm-1": "171 238 337 506 572 2088", "structure_Å": "Si 6.70 2.34 0.92; H 6.81 2.55 2.41; Si 0.72 7.92 0.92; H 0.83 8.15 2.41; Si 2.12 1.47 1.67; H 1.72 1.04 3.05; Si 6.11 7.06 1.67; H 5.70 6.63 3.05; Si 0.13 3.33 1.67; H -0.27 2.91 3.05; Si 4.11 8.92 1.67; H 3.71 8.49 3.05; Si -1.27 9.79 0.92; H -1.16 10.00 2.41; Si 4.70 4.20 0.92; H 4.81 4.42 2.41; Si 2.71 6.06 0.92; H 2.82 6.28 2.41; Si 8.69 0.47 0.92; H 8.80 0.70 2.41; Si -1.86 5.19 1.67; H -2.27 4.76 3.05; Si 2.12 10.79 1.67; H 1.72 10.36 3.05"}}, {"copies": 13, "per_nm²": 11.7, "each_further_copy_eV": {"rev-vdW-DF2": -0.1, "r²SCAN+rVV10": -0.22, "optB88-vdW": 0.16, "RPBE": 0.33, "range": "0.55 eV, 272% of their mean size (0.38 eV without RPBE)", "signs": "differ"}, "mean_of_all_copies_eV": {"rev-vdW-DF2": -1.39, "r²SCAN+rVV10": -1.5, "optB88-vdW": -1.2, "RPBE": -1.01}, "in_rev-vdW-DF2": {"copies_by_their_bonds": {"Si to 5 Mo": 5, "Si to 3 Mo": 4, "Si to 4 Mo": 2, "Si to 6 Mo": 1, "Si to 2 Mo": 1}, "bonds_to_the_slab_Å": {"Si–Mo": "2.43 to 3.18"}, "to_the_nearest_other_copy_Å": "2.43 to 2.80", "contacts_of_bonding_length_between_copies": {"Si–Si": 12, "H–Si": 1}, "mean_bader_charge_e": -0.16, "work_function_eV": 4.56, "largest_move_of_a_slab_atom_Å": 0.39, "the_last_copy_is_bonded": "Si to 2 Mo", "the_last_copy's_wavenumbers_cm-1": "198 274 335 460 607 2106", "structure_Å": "Si 7.17 2.26 0.76; H 6.67 2.63 2.27; Si 0.75 7.81 0.88; H 0.83 8.05 2.36; Si 1.93 1.55 1.71; H 1.63 1.07 3.10; Si 6.10 6.95 1.61; H 5.65 6.54 2.98; Si 0.07 3.36 1.67; H -0.45 2.95 3.02; Si 4.18 8.92 1.71; H 3.83 8.53 3.12; Si -1.20 9.68 0.91; H -1.04 9.98 2.38; Si 4.75 3.98 0.90; H 4.85 4.36 2.35; Si 2.81 5.99 0.90; H 2.90 6.24 2.38; Si 8.89 0.30 0.92; H 8.91 0.66 2.38; Si 8.08 5.28 1.71; H 7.75 4.89 3.12; Si 2.06 10.41 1.53; H 1.68 10.16 2.96; Si 5.40 1.42 2.19; H 5.49 1.27 3.68"}}, {"copies": 14, "per_nm²": 12.6, "each_further_copy_eV": {"rev-vdW-DF2": -0.17, "r²SCAN+rVV10": -0.23, "optB88-vdW": 0.09, "RPBE": 0.26, "range": "0.49 eV, 261% of their mean size (0.32 eV without RPBE)", "signs": "differ"}, "mean_of_all_copies_eV": {"rev-vdW-DF2": -1.31, "r²SCAN+rVV10": -1.41, "optB88-vdW": -1.11, "RPBE": -0.92}, "in_rev-vdW-DF2": {"copies_by_their_bonds": {"Si to 5 Mo": 4, "Si to 3 Mo": 4, "Si to 4 Mo": 2, "Si to 6 Mo": 2, "Si to 2 Mo": 2}, "bonds_to_the_slab_Å": {"Si–Mo": "2.42 to 3.17"}, "to_the_nearest_other_copy_Å": "2.44 to 2.77", "contacts_of_bonding_length_between_copies": {"Si–Si": 15, "H–Si": 2}, "mean_bader_charge_e": -0.14, "work_function_eV": 4.42, "largest_move_of_a_slab_atom_Å": 0.38, "the_last_copy_is_bonded": "Si to 2 Mo", "the_last_copy's_wavenumbers_cm-1": "208 252 344 473 591 2105", "structure_Å": "Si -0.01 3.00 1.52; H -0.45 2.78 2.94; Si 7.20 2.22 0.72; H 6.75 2.58 2.24; Si -1.16 9.64 0.90; H -1.00 9.93 2.37; Si 2.03 1.53 1.76; H 1.75 1.13 3.18; Si 4.19 9.01 1.75; H 3.89 8.74 3.21; Si 6.02 6.98 1.62; H 5.47 6.59 2.97; Si 4.88 3.83 0.89; H 4.93 4.30 2.32; Si 0.77 7.65 0.87; H 0.83 8.07 2.31; Si 3.26 5.90 0.73; H 2.68 6.35 2.24; Si 2.06 10.34 1.47; H 1.68 10.12 2.90; Si 1.42 5.20 2.16; H 1.50 4.98 3.64; Si 8.88 0.18 0.91; H 8.86 0.60 2.36; Si 7.90 5.29 1.73; H 7.64 4.81 3.13; Si 5.42 1.35 2.16; H 5.52 1.28 3.65"}}, {"copies": 18, "per_nm²": 16.2, "each_further_copy_eV": {"rev-vdW-DF2": 0.51, "r²SCAN+rVV10": 0.59, "optB88-vdW": 0.64, "RPBE": 0.91, "range": "0.40 eV, 60% of their mean size (0.13 eV without RPBE)", "signs": "agree"}, "mean_of_all_copies_eV": {"rev-vdW-DF2": -0.9, "r²SCAN+rVV10": -0.97, "optB88-vdW": -0.72, "RPBE": -0.51}, "in_rev-vdW-DF2": {"copies_by_their_bonds": {"Si to 1 Mo": 6, "Si to 3 Mo": 5, "Si to 6 Mo": 4, "Si to 4 Mo": 1, "Si to 5 Mo": 1, "H to 1 Mo; Si to 6 Mo": 1}, "bonds_to_the_slab_Å": {"H–Mo": "1.82", "Si–Mo": "2.45 to 3.13"}, "to_the_nearest_other_copy_Å": "2.27 to 2.74", "contacts_of_bonding_length_between_copies": {"H–Si": 3, "Si–Si": 25}, "mean_bader_charge_e": -0.11, "work_function_eV": 4.38, "largest_move_of_a_slab_atom_Å": 0.46, "the_last_copy_is_bonded": "Si to 6 Mo", "the_last_copy's_wavenumbers_cm-1": "205 248 311 617 810 1999", "structure_Å": "Si 4.48 2.69 2.66; H 5.39 2.16 3.73; Si 3.91 8.81 1.60; H 3.46 8.38 2.96; Si 2.08 10.74 1.71; H 1.80 10.33 3.13; Si -0.04 3.32 1.64; H -0.36 2.80 3.02; Si -1.02 9.44 0.78; H -1.07 9.88 2.23; Si 7.97 4.87 1.52; H 7.53 4.50 2.90; Si 2.17 1.32 1.96; H 1.72 0.27 2.95; Si 4.96 4.07 0.64; H 5.13 4.21 2.36; Si 5.86 6.79 1.57; H 5.43 6.26 2.89; Si 8.12 7.57 2.90; H 7.54 6.58 3.89; Si 1.14 7.89 0.68; H 0.97 8.18 2.40; Si 2.98 5.84 0.84; H 3.06 6.25 2.29; Si 2.36 3.46 2.87; H 1.67 3.99 4.09; Si 0.33 6.70 2.68; H 1.31 6.34 3.76; Si 6.35 9.17 3.03; H 5.50 8.50 4.08; Si 7.54 0.11 2.60; H 7.35 1.13 3.71; Si 8.90 0.24 0.74; H 10.61 0.74 1.23; Si 6.96 2.16 0.74; H 6.95 2.56 2.20"}}], "denser_layers": "With 19 copies PET-MAD's relaxations left no such layer: a copy broke up (31 starts); a copy rose out of contact with the slab (1 start). DFT didn't try that count. So the last row is where the search ended, and a real layer may saturate before or after it.", "lower_structures": ["In rev-vdW-DF2, with 18 in the cell, a start in which a copy broke up ended 1.37 eV a cell lower, so that layer is at best metastable."], "whether_the_methods_agree_on_further_copies": {"margin_eV": 0.05, "on_each_member's_sign": {"agree": 7, "disagree": 2}, "on_each_pair's_order": {"agree": 33, "disagree": 0, "too_close_to_tell": 3}}, "run_times": ["a search for a fragment's layers with the learned potential PET-MAD (114 atoms): 3,178 s on 16 vCPUs (AMD EPYC).", "anneals by molecular dynamics, and relaxations with a learned potential, and not DFT, 9 runs (68 to 102 atoms): 86 to 142 s each on one shared H100.", "relaxations with a learned potential, and not DFT, 9 runs (68 to 102 atoms): 1 to 2 s each on one shared H100.", "rev-vdW-DF2 relaxation of a slab in our DFT code, 36 runs (66 to 102 atoms): 29 to 551 s each on 16 vCPUs (AMD EPYC).", "rev-vdW-DF2 single point on a slab in our DFT code, with a search for lower electronic states, 11 runs (66 to 102 atoms): 16 to 535 s each on 16 vCPUs (AMD EPYC, Intel Xeon).", "r²SCAN+rVV10 single point on a slab in our DFT code, with a search for lower electronic states, 10 runs (66 to 102 atoms): 117 to 310 s each on 16 vCPUs (AMD EPYC, Intel Xeon).", "optB88-vdW single point on a slab in our DFT code, with a search for lower electronic states, 10 runs (66 to 102 atoms): 36 to 110 s each on 16 vCPUs (AMD EPYC, Intel Xeon).", "RPBE single point on a slab in our DFT code, with a search for lower electronic states, 10 runs (66 to 102 atoms): 34 to 67 s each on 16 vCPUs (AMD EPYC).", "rev-vdW-DF2 force constants of an adsorbate by finite differences in our DFT code, 9 runs (68 to 102 atoms): 206 to 288 s each on 16 vCPUs (AMD EPYC)."]}